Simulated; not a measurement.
{"formula": "Cs2AcNpSe4", "space_group": "P2/m", "property": "refractive index and optical absorption", "method": {"name": "r²SCAN+rVV10 by independent particles, moved to HSE06's gap, without excitons, local fields, phonons or spin–orbit coupling", "program": "dft", "known_error": "We have no test on magnets, and in our tests on 54 other crystals with direct gaps over 1.2 eV, it missed the refractive index measured below the gap by 3% on average."}, "notes": ["Spin–orbit coupling, which is left out, splits a partly filled f shell, and may change the gap and this spectrum markedly.", "The onsets share the error of HSE06's gap. We have no test on such magnets, and in our tests on four magnetic dioxides of actinides HSE06 missed the measured gap by 0.3 eV on average.", "The remaining notes are on the crystal's structure and ground state.", "A partly filled 5f shell has several states in r²SCAN, and a calculation can end in one that is up to 0.1 eV per atom above the lowest, with another gap and another ranking of the magnetic orders.", "The ground state's moments on neptunium are the spins alone, without the orbital moments that spin–orbit coupling brings. The real moments on neptunium, and their order, may be quite different, or they may vanish.", "r²SCAN puts the filled 5f levels of neptunium too high and the empty ones too low, so the real gap may be much wider than r²SCAN's.", "With spin–orbit coupling a gap in r²SCAN+rVV10 is usually too narrow, so it needn't be nearer the real one than the gap without.", "r²SCAN+rVV10 can choose the wrong magnetic order, or give one to a crystal that really has none."], "caution": "Some of these results are doubtful; see the notes after them.", "values": {"refractive_index_at_long_wavelengths": 2.23, "electronic_permittivity": 4.96, "refractive_index_at_589_nm": 2.43, "refractive_index_at_589_nm_by_polarisation": {"perpendicular to the ab plane": 2.21, "along a": 2.49, "along b": 2.59}, "birefringence_at_long_wavelengths": 0.179, "birefringence_at_589_nm": 0.378, "abbe_number": null, "onset_of_direct_absorption_at_1_per_μm_eV": 1.96, "onset_above_band_gap_eV": 0.1, "onset_of_direct_absorption_at_10_per_μm_eV": 3.98, "direct_absorption_at_589_nm_per_μm": 1.6, "efficiency_of_an_ideal_solar_cell_0.5_μm_thick_by_direct_absorption_percent": 21.7}, "structure": {"cell": {"a": 7.757, "b": 4.476, "c": 8.715, "beta": 107.19}, "sites": [["Cs", "1a", 0, 0, 0], ["Cs", "1e", 0.5, 0.5, 0], ["Ac", "1f", 0, 0.5, 0.5], ["Np", "1g", 0.5, 0, 0.5], ["Se", "2m", 0.2439, 0, 0.6969], ["Se", "2n", 0.2808, 0.5, 0.309]], "relaxed_in": "r²SCAN+rVV10", "starting_structure": "a calculated one from the Alexandria database"}, "ground_state": {"method": "r²SCAN+rVV10", "program": "dft", "energy_above_hull_meV_per_atom": 10, "magnetic_order": "ferromagnetic", "kind_of_order_is_decided_in_this_method": false}, "notes_on_the_results": {"notes": ["Every transition is moved up by 0.99 eV, which makes the least direct gap 1.88 eV, as in HSE06. That is also its band gap, to within 0.02 eV.", "The transition across r²SCAN+rVV10's least direct gap, at Γ, is weak: its Kane energy 2|p|²/m is 0.53 eV, as a mean over polarisations. The first transition at that point whose mean Kane energy is 1 eV or more lies 2.07 eV higher.", "Some polarisation reaches 1 per μm at 1.89 eV, and at 2.70 eV all of them do, a spread of 0.81 eV. The first polarisation lies along b and the last nearly perpendicular to the ab plane, 90° apart.", "Up to 9 eV, the mean ε₂, smoothed by 0.1 eV, has peaks of 1.4 at 2.8 eV, 4.8 at 5.3 eV and 7.5 at 7.6 eV.", "Light of 589 nm lies above the direct gap, so the index there is the real part of a complex one, which we haven't tested and which can change fast with the wavelength. The mean index rises by 0.0487 from 656 to 486 nm, for an Abbe number of 29.4, which doesn't count, since the crystal absorbs at or near those wavelengths.", "Sunlight (AM1.5G) offers 18.0 mA/cm² above the band gap of 1.86 eV, of which a film 500 nm thick on a mirror, with no reflection at its front, absorbs 15.2. With only the radiative loss of a perfect absorber with that gap, a film's efficiency would be 21.7%. That is as uncertain as the absorption near the edge.", "The shift exceeds the gap that it corrects, so the strength of the absorption near the edge is uncertain. Where that absorption is strong, the index is uncertain too, even at long wavelengths. In a magnet one shift for all transitions is crude, and those within an ion's own shell, which colour many such crystals, are missing. With Np, spin–orbit coupling could lower the edge by anything from almost nothing to about 1.2 eV, and no value from this spectrum is corrected for that. If p, d or f levels of Np form a band edge, spin–orbit coupling mixes them, which can brighten a weak or forbidden transition, though not one that parity forbids, and can shrink the spread between polarisations. r²SCAN+rVV10 misplaces the f levels of Np, so the transitions from or to them are unreliable.", "The remaining notes are on the crystal's structure and ground state.", "The magnetic order is undecided, since the lowest states are too close to rank with confidence.", "The gap depends on the order: in r²SCAN+rVV10 and on the same k-points, another state, with opposed spins and no net moment, has a gap that is 0.11 eV wider."]}, "run_times": {"this_property": ["HSE06 single point with band energies, 2 runs (8 atoms, 45 k-points, bands at 5 k-points, spin-polarised): 7.6 to 20 min each on 32 vCPUs (Intel Xeon).", "PBEsol+U single point, 2 runs (8 atoms, 12 k-points, spin-polarised): 26 s to 3.1 min each on 4 vCPUs (Intel Xeon).", "PBEsol+U search for the lowest filling of the orbitals (8 atoms, 12 k-points, spin-polarised, light settings): 2.8 min on 4 vCPUs (Intel Xeon).", "r²SCAN+rVV10 single point with independent-particle optics, 2 runs (8 atoms, 160 k-points, spin-polarised): 6.1 min (1 k-point for the optics, 39 empty bands) and 25 min (74 empty bands, k·p interpolation between the k-points) on 16 vCPUs (Intel Xeon).", "Together these used 24 vCPU-hours."]}}